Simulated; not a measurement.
{"formula": "Cr2OSe", "space_group": "P2_1/m", "property": "refractive index and optical absorption", "method": {"name": "r²SCAN by independent particles, moved to HSE06's gap, without excitons, local fields, phonons or spin–orbit coupling", "program": "dft", "known_error": "We have no test on magnets, and in our tests on 54 other crystals with direct gaps over 1.2 eV, it missed the refractive index measured below the gap by 3% on average."}, "notes": ["HSE06 can hold up moments and open a false gap in a compound that is really a metal, as many with one d electron or a mixed valence are.", "The onsets share the error of HSE06's gap. In our tests on 44 magnetic insulators of 3d metals, HSE06 missed the measured gap, mostly an edge of absorption, by 0.7 eV on average, and was usually too wide.", "The remaining notes are on the crystal's structure and ground state.", "r²SCAN can choose the wrong magnetic order, or give one to a crystal that really has none.", "r²SCAN puts the magnetic metals Cr, Fe and Co too low in energy beside many of their compounds, so this crystal's energy above the hull may be too high."], "caution": "Some of these results are doubtful; see the notes after them.", "structure": {"cell": {"a": 3.355, "b": 6.203, "c": 6.087, "beta": 104.39}, "sites": [["Cr", "2a", 0, 0, 0], ["Cr", "2e", 0.3191, 0.25, 0.5908], ["O", "2e", 0.9178, 0.25, 0.7922], ["Se", "2e", 0.6737, 0.25, 0.2616]], "relaxed_in": "r²SCAN", "starting_structure": "a calculated one from the Open Quantum Materials Database"}, "values": {"refractive_index_at_long_wavelengths": 3.07, "electronic_permittivity": 9.43, "refractive_index_at_589_nm": 3.99, "refractive_index_at_589_nm_by_polarisation": {"at 33° from c": 3.66, "along b": 3.89, "at 47° from a": 4.43}, "birefringence_at_long_wavelengths": 0.187, "birefringence_at_589_nm": 0.776, "abbe_number": null, "onset_of_direct_absorption_at_1_per_μm_eV": 2.03, "onset_above_band_gap_eV": 0.22, "onset_of_direct_absorption_at_10_per_μm_eV": 2.21, "direct_absorption_at_589_nm_per_μm": 8.4, "efficiency_of_an_ideal_solar_cell_0.5_μm_thick_by_direct_absorption_percent": 19.4}, "ground_state": {"method": "r²SCAN", "program": "dft", "energy_above_hull_meV_per_atom": 166, "magnetic_order": "antiferromagnetic"}, "notes_on_the_results": {"notes": ["Every transition is moved up by 1.42 eV, which makes the least direct gap 2.03 eV, as in HSE06. The band gap in HSE06 is 1.81 eV, and without phonons nothing is absorbed between the two.", "The transition across r²SCAN's least direct gap is weak: its Kane energy 2|p|²/m is 0.15 eV, as a mean over polarisations. No transition at that point up to 3.0 eV higher has a mean Kane energy of 1 eV.", "Some polarisation reaches 1 per μm at 2.03 eV, and at 2.14 eV all of them do, a spread of 0.12 eV. The first polarisation lies at 40° from a and the last at 27° from c, 88° apart.", "Up to 9 eV, the mean ε₂, smoothed by 0.1 eV, has peaks of 14 at 3.2 eV and 6.9 at 7.2 eV.", "Light of 589 nm lies above the direct gap, so the index there is the real part of a complex one, which we haven't tested and which can change fast with the wavelength. The mean index rises by 0.1947 from 656 to 486 nm, for an Abbe number of 15.3, which doesn't count, since the crystal absorbs at or near those wavelengths.", "Sunlight (AM1.5G) offers 19.4 mA/cm² above the band gap of 1.81 eV, of which a film 500 nm thick on a mirror, with no reflection at its front, absorbs 14.0 by direct transitions. With only the radiative loss of a perfect absorber with that gap, a film's efficiency would be 19.4%. That is as uncertain as the absorption near the edge.", "The shift exceeds the gap that it corrects, so the strength of the absorption near the edge is uncertain. Where that absorption is strong, the index is uncertain too, even at long wavelengths. In a magnet one shift for all transitions is crude, and those within an ion's own shell, which colour many such crystals, are missing.", "The remaining notes are on the crystal's structure and ground state.", "The crystal's relaxation began in space group Cmcm with 8 atoms in the primitive cell, and didn't keep that symmetry.", "Without a U, the gap in r²SCAN of a compound with moments on an open d shell can be several times too narrow."]}, "run_times": {"this_property": ["HSE06 single point with band energies (16 atoms, 30 k-points, bands at 11 k-points, spin-polarised): 63 s on 16 vCPUs (AMD EPYC).", "r²SCAN single point with independent-particle optics (16 atoms, 150 k-points, 75-point k-mesh for the optics, 192 bands, k·p interpolation between the k-points, spin-polarised): 77 s on 16 vCPUs (AMD EPYC).", "r²SCAN single point with independent-particle optics (16 atoms, 150 k-points, 1 k-point for the optics, 62 empty bands, spin-polarised): 32 s on 16 vCPUs (AMD EPYC).", "Together these used 46 vCPU-minutes."]}}